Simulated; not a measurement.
{"formula": "LaNi2SnP", "space_group": "P4/nmm", "property": "relaxed structure and formation energy", "method": {"name": "r²SCAN", "program": "dft", "known_error": "On compounds other than oxides and halides in our tests, it missed measured formation enthalpies by 0.06 eV per atom and volumes by 1.6% on average. Its competing phases and elements may have used any of our builds. Put on one zero, their energies agreed within 0.13 meV per atom in nine of ten, but about one magnetic run in fifty ended in another state."}, "notes": ["A learned potential took the relaxation's first steps, and DFT finished it. No distortion of lower symmetry was looked for, except any that an order of spins or orbitals brings, so the crystal may be unstable against one.", "The values with spin–orbit coupling rest on a further run, with no atom moved. All the others leave it out.", "The hull is built from a list of measured and predicted phases of these elements, in the same method. Most of those were relaxed by a learned potential and then loosely by DFT, which in a few left the potential's cell as it was.", "In our tests the cohesive energies of 22 transition metals missed by 0.4 eV per atom on average, and a compound carries its elements' errors in proportion.", "The states at the Fermi level are averaged over about 0.1 eV.", "A label such as Ni1 counts that element's sites, in the structure's order.", "Our list of phases has no other structure of this formula, so none was compared.", "r²SCAN puts grey tin, the reference for Sn, about 0.1 eV per atom too far below white tin, the metal (against the real difference in Mehl et al., arXiv:2010.07168). So a metal's formation energy can be about 0.1 eV too high for each Sn atom, as our fit to measured intermetallics also finds, with a wide scatter. That changes its energy above the hull only where elemental Sn is a competing phase."], "structure": {"origin_choice": 2, "cell": {"a": 4.3, "c": 9.787}, "sites": [["La", "2c", 0.25, 0.25, 0.2721], ["Ni", "2a", 0.75, 0.25, 0], ["Ni", "2c", 0.25, 0.25, 0.5875], ["Sn", "2c", 0.25, 0.25, 0.8634], ["P", "2b", 0.75, 0.25, 0.5]], "relaxed_in": "r²SCAN", "before_relaxation": {"source": "a calculated one from the Open Quantum Materials Database", "space_group": "P4/nmm", "origin_choice": 2, "cell": {"a": 4.313, "c": 9.808}, "sites": [["La", "2c", 0.25, 0.25, 0.2736], ["Ni", "2a", 0.75, 0.25, 0], ["Ni", "2c", 0.25, 0.25, 0.5886], ["Sn", "2c", 0.25, 0.25, 0.861], ["P", "2b", 0.75, 0.25, 0.5]]}}, "values": {"formation_energy_eV_per_atom": -0.776, "energy_above_hull_meV_per_atom": 83, "cohesive_energy_eV_per_atom": 4.75, "band_gap_eV": 0.0, "states_at_fermi_level_per_eV_per_atom": 0.58, "unenhanced_sommerfeld_coefficient_mJ_per_K2_per_mol_of_atoms": 1.37, "density_g_per_cm3": 7.45, "volume_Å3_per_atom": 18.09, "magnetic_order": "none", "formation_energy_with_spin_orbit_eV_per_atom": -0.777, "band_gap_with_spin_orbit_eV": 0.0, "states_at_fermi_level_with_spin_orbit_per_eV_per_atom": 0.58, "dimensions_of_bonding": 3, "is_polar": false, "nearest_neighbours_Å": {"Ni–P": 2.31, "Ni–Sn": 2.53, "La–Ni": 3.09}, "neighbours": {"La": "9 Ni (1 at 3.09, 4 at 3.34 and 4 at 3.42 Å), 4 P at 3.10 Å and 4 Sn at 3.32 Å", "Ni1": "4 Sn at 2.53 Å, 4 Ni at 3.04 Å and 4 La at 3.42 Å", "Ni2": "4 P at 2.31 Å, 1 Sn at 2.70 Å and 5 La (1 at 3.09 and 4 at 3.34 Å)", "Sn": "5 Ni (4 at 2.53 and 1 at 2.70 Å) and 4 La at 3.32 Å", "P": "4 Ni at 2.31 Å and 4 La at 3.10 Å [PNi₄La₄ triangular dodecahedron]"}, "lowest_mixture_of_other_formulas": [{"formula": "LaNi5P3", "space_group": "Cmcm", "share_of_atoms": 0.45, "formation_energy_eV_per_atom": -0.864, "structure_is_from": "the Materials Project"}, {"formula": "LaNiSn2", "space_group": "Cmcm", "share_of_atoms": 0.4, "formation_energy_eV_per_atom": -0.698, "structure_is_from": "the Materials Project"}, {"formula": "LaNiP", "space_group": "P6_3/mmc", "share_of_atoms": 0.15, "formation_energy_eV_per_atom": -1.277}], "energy_above_that_mixture_meV_per_atom": 83}, "notes_on_the_results": {"notes": ["Through its 4 P, La shares a face with 1 Ni, edges with 4 La and 4 Ni, and corners with 4 La (La–P–La 88°) and 4 Ni. Through its 4 P, Ni2 shares a face with 1 La, edges with 4 La and 4 Ni, and corners with 4 La and 4 Ni (Ni–P–Ni 137°). That count leaves out Sn.", "The formation energy is relative to double hcp La, ferromagnetic fcc Ni, grey Sn and black P (measured enthalpies usually start from red P or else from white P, which lies higher).", "No lower state came from starting with parallel or opposed spins."]}, "run_times": {"relaxation_and_ground_state": ["The learned potential PET-OMat, first guess at the structure, which DFT may not use (10 atoms): 7 s on 4 vCPUs (AMD EPYC).", "r²SCAN single point, 9 runs (10 atoms): from 9 s (192 k-points, light settings) to 24 s (192 k-points, spin-polarised, light settings) on 4 vCPUs (Intel Xeon), summing to 2.5 min.", "r²SCAN single point, 3 runs (20 atoms, spin-polarised, light settings): from 13 s (100 k-points) to 19 s (96 k-points) on 16 vCPUs (AMD EPYC), summing to 47 s.", "r²SCAN relaxation (10 atoms, 216 k-points, 6 steps): 15 s on 4 vCPUs (Intel Xeon).", "r²SCAN single point with band energies (10 atoms, 256 k-points, bands at 126 k-points): 10 s on 16 vCPUs (AMD EPYC).", "r²SCAN single point with density of states (10 atoms, 147 k-points, 1,176-point k-mesh for the density of states): 14 s on 4 vCPUs (Intel Xeon).", "r²SCAN+SOC single point with density of states (10 atoms, 147 k-points, 1,176-point k-mesh for the density of states): 26 s on 16 vCPUs (AMD EPYC).", "Together these used 34 vCPU-minutes."]}}